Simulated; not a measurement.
{"formula": "TmAgHfS4", "space_group": "Imma", "property": "refractive index and optical absorption", "method": {"name": "r²SCAN by independent particles, moved to HSE06's gap, without excitons, local fields, phonons or spin–orbit coupling", "program": "our DFT code", "known_error": "We have no test with 4f electrons held in the core, and in our tests on 54 other crystals with direct gaps over 1.2 eV, it missed the refractive index measured below the gap by 3% on average."}, "notes": ["The 4f electrons of Tm are held in the core, so every transition from or to them is missing, and the real crystal can absorb light below these onsets.", "The onsets share the error of HSE06's gap. In our tests on nine compounds of Cu with an early transition metal, HSE06 was usually too wide, by 0.3 eV on average, and in two such oxides of Ag it was within 0.25.", "The remaining notes are on the crystal's structure and ground state.", "Tm is calculated as trivalent, with its 4f electrons held in the core, so their moment and levels are left out. Its PAW file is pslibrary's, regenerated with an added f projector that was set by agreement with VASP.", "Tm's empty 4f level may really lie below the conduction band, and narrow the gap.", "r²SCAN puts Cu's and Ag's filled d levels too high, so such a compound's gap is typically 0.6 to 1.1 eV too narrow, and can close.", "The ground state's values with spin–orbit coupling are our DFT code's without it, plus the changes that VASP finds in r²SCAN, since our DFT code can't add it with our PAW files that hold 4f electrons in the core."], "caution": "Some of these results are doubtful; see the notes after them.", "structure": {"cell": {"a": 7.559, "b": 7.806, "c": 10.913}, "sites": [["Ag", "4e", 0, 0.25, 0.6275], ["Tm", "4a", 0, 0, 0], ["Hf", "4c", 0.25, 0.25, 0.25], ["S", "8h", 0, 0.0259, 0.2473], ["S", "8i", 0.2403, 0.25, 0.0179]], "relaxed_in": "r²SCAN", "starting_structure": "a calculated one from the Alexandria database"}, "values": {"refractive_index_at_long_wavelengths": 2.6, "electronic_permittivity": 6.75, "refractive_index_at_589_nm": 2.87, "refractive_index_at_589_nm_by_polarisation": {"along a": 2.88, "along b": 2.88, "along c": 2.87}, "birefringence_at_long_wavelengths": 0.043, "birefringence_at_589_nm": 0.007, "abbe_number": null, "onset_of_direct_absorption_at_1_per_μm_eV": 1.91, "onset_above_band_gap_eV": 0.27, "onset_of_direct_absorption_at_10_per_μm_eV": 3.3, "direct_absorption_at_589_nm_per_μm": 2.2, "efficiency_of_an_ideal_solar_cell_0.5_μm_thick_by_direct_absorption_percent": 20.5}, "ground_state": {"method": "r²SCAN", "program": "our DFT code", "energy_above_hull_meV_per_atom": 0, "magnetic_order_without_4f_moments": "none"}, "notes_on_the_results": {"notes": ["Every transition is moved up by 0.58 eV, which makes the least direct gap 1.63 eV, as in HSE06. That is also its band gap.", "The transition across r²SCAN's least direct gap, at Γ, is forbidden or nearly so: its Kane energy 2|p|²/m is under 0.01 eV. The first transition at that point whose mean Kane energy is 1 eV or more lies 1.63 eV higher.", "Some polarisation reaches 1 per μm at 1.83 eV, and at 1.95 eV all of them do, a spread of 0.12 eV. By axis, it is first reached at 1.95 eV along a, 1.90 eV along b and 1.83 eV along c.", "Up to 9 eV, the mean ε₂, smoothed by 0.1 eV, has peaks of 12 at 3.8 eV and 7.4 at 7.6 eV.", "Light of 589 nm lies above the direct gap, so the index there is the real part of a complex one, which we haven't tested and which can change fast with the wavelength. The mean index rises by 0.1139 from 656 to 486 nm, for an Abbe number of 16.4, which doesn't count, since the crystal absorbs at or near those wavelengths.", "Sunlight (AM1.5G) offers 24.5 mA/cm² above the band gap of 1.63 eV, of which a film 500 nm thick on a mirror, with no reflection at its front, absorbs 16.8. With only the radiative loss of a perfect absorber with that gap, a film's efficiency would be 20.5%."]}, "run_times": {"this_property": ["Our DFT code, HSE06 single point with band energies (14 atoms, 48 k-points, bands at 1 k-point): 2.0 min on 16 vCPUs (Intel Xeon).", "Our DFT code, r²SCAN single point with independent-particle optics (14 atoms, 72 k-points, 36-point k-mesh for the optics, 160 bands, k·p interpolation between the k-points): 1.8 min on 4 vCPUs (Intel Xeon).", "Our DFT code, r²SCAN single point with independent-particle optics (14 atoms, 72 k-points, 1 k-point for the optics, 41 empty bands): 49 s on 4 vCPUs (Intel Xeon).", "Together these used 43 vCPU-minutes."]}}